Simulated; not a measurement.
{"formula": "Sr2CeO4", "space_group": "Pbam", "property": "phonon spectrum", "method": {"name": "harmonic phonons by finite displacements in r²SCAN", "program": "The DFT code for the forces and phonopy 4.13 for the interpolation, with our own scripts for the force constants and sums", "known_error": "In our tests of r²SCAN on insulators without moments, the highest optical frequency at Γ, without any longitudinal shift, was typically 1.3% from the measured one (91 crystals) and the entropy at 298 K 1.2% (62), with nine in ten within about 6 and 4%, but one soft polar mode was 30% too low."}, "notes": ["The force constants are from frozen waves at 8 distinct wavevectors, on a superlattice that is at least 7 Å across.", "The LO–TO splitting is from Born charges and ε∞ found by perturbation theory with r²SCAN.", "On a superlattice under 10 Å across the displacements may be off by 5% or more, since it has few of the long waves on which they rest.", "The sums over the modes are given whether or not the crystal survives to each temperature, and leave out anharmonicity and thermal expansion.", "An instability between the calculated wavevectors could be missed, as could a weak one to a uniform strain.", "The Debye temperature is that of a Debye spectrum with the same mean frequency, and can lie far from the usual one, which rests on the sound waves.", "The dispersion's lines are in the reciprocal axes of the conventional cell, and run from Γ up to the wave that doubles the primitive cell. A point with * is interpolated, which is least sure for the lowest branches, and can make a real mode imaginary. At ζ = 0 the longitudinal modes have their shift for that direction. On a superlattice under 10 Å across, a low mode with * can be off by half or more, as one was in our test of HfVGe.", "Wavevectors q are in the reciprocal axes of the conventional cell.", "The remaining notes are on the crystal's structure and ground state.", "The gap in r²SCAN is typically 20 to 30% too narrow, by our tests."], "structure": {"cell": {"a": 6.118, "b": 10.336, "c": 3.617}, "sites": [["Sr", "4g", 0.0637, 0.3207, 0], ["Ce", "2b", 0, 0, 0.5], ["O", "4g", 0.2267, 0.0431, 0], ["O", "4h", 0.1434, 0.8058, 0.5]], "relaxed_in": "r²SCAN", "starting_structure": "a calculated one from the Materials Project"}, "values": {"has_imaginary_modes": false, "highest_frequency_cm-1": 565, "optical_frequencies_at_gamma_cm-1": [81, 93, 93, 99, 107, 109, 115, 123, 128, 146, 151, 162, 173, 202, 204, 214, 236, 246, 254, 262, 264, 267, 286, 288, 294, 301, 303, 306, 312, 337, 349, 375, 391, 393, 415, 458, 520, 545, 565], "frequencies_at_zone_boundary_cm-1": {"q = (0, 1/2, 0)": [48, 48, 52, 52, 75, 75, 110, 110, 121, 121, 121, 121, 141, 141, 174, 174, 217, 217, 223, 223, 258, 258, 265, 265, 266, 266, 299, 299, 304, 304, 308, 308, 355, 355, 389, 389, 432, 432, 533, 533, 561, 561], "q = (1/2, 0, 0)": [66, 66, 67, 67, 96, 96, 103, 103, 118, 118, 118, 118, 143, 143, 178, 178, 191, 191, 220, 220, 254, 254, 270, 270, 285, 285, 302, 302, 310, 310, 317, 317, 326, 326, 365, 365, 479, 479, 506, 506, 556, 556], "q = (1/2, 1/2, 0)": [68, 68, 85, 85, 92, 92, 101, 101, 103, 103, 118, 118, 151, 151, 181, 181, 187, 187, 217, 217, 254, 254, 269, 269, 278, 278, 304, 304, 308, 308, 323, 323, 325, 325, 373, 373, 463, 463, 515, 515, 556, 556], "q = (0, 0, 1/2)": [69, 94, 103, 112, 116, 126, 126, 131, 139, 161, 167, 170, 178, 180, 185, 206, 206, 223, 227, 240, 242, 242, 251, 270, 272, 282, 296, 312, 322, 324, 327, 334, 354, 376, 388, 403, 410, 416, 445, 451, 530, 553], "q = (0, 1/2, 1/2)": [92, 92, 103, 103, 124, 124, 133, 133, 136, 136, 167, 167, 183, 183, 198, 198, 212, 212, 238, 238, 245, 245, 250, 250, 288, 288, 300, 300, 321, 321, 339, 339, 359, 359, 396, 396, 409, 409, 449, 449, 544, 544], "q = (1/2, 1/2, 1/2)": [92, 92, 94, 94, 127, 127, 140, 140, 146, 146, 162, 162, 175, 175, 191, 191, 221, 221, 235, 235, 246, 246, 272, 272, 290, 290, 310, 310, 339, 339, 342, 342, 349, 349, 410, 410, 410, 410, 412, 412, 538, 538], "q = (1/2, 0, 1/2)": [95, 95, 98, 98, 128, 128, 135, 135, 150, 150, 156, 156, 176, 176, 191, 191, 219, 219, 237, 237, 248, 248, 270, 270, 289, 289, 304, 304, 331, 331, 358, 358, 360, 360, 402, 402, 405, 405, 415, 415, 539, 539]}, "dispersion_cm-1": {"(ζ, 0, 0)": {"ζ = 0": [0, 0, 0, 81, 93, 93, 99, 107, 109, 115, 125, 128, 146, 151, 162, 182, 202, 204, 214, 236, 254, 262, 262, 264, 267, 286, 288, 301, 303, 306, 307, 312, 337, 375, 391, 393, 415, 458, 516, 533, 545, 565], "ζ = 1/4*": [35, 41, 75, 85, 88, 88, 96, 97, 109, 113, 125, 133, 143, 153, 158, 186, 192, 204, 216, 227, 253, 257, 268, 268, 272, 289, 293, 301, 302, 307, 311, 312, 341, 355, 372, 373, 443, 480, 505, 525, 550, 562], "ζ = 1/2": [66, 66, 67, 67, 96, 96, 103, 103, 118, 118, 118, 118, 143, 143, 178, 178, 191, 191, 220, 220, 254, 254, 270, 270, 285, 285, 302, 302, 310, 310, 317, 317, 326, 326, 365, 365, 479, 479, 506, 506, 556, 556]}, "(0, ζ, 0)": {"ζ = 0": [0, 0, 0, 85, 93, 93, 99, 107, 109, 115, 123, 128, 146, 151, 173, 173, 202, 214, 228, 236, 246, 254, 262, 264, 267, 288, 294, 294, 301, 303, 306, 312, 349, 375, 387, 391, 396, 458, 520, 545, 555, 565], "ζ = 1/4*": [24, 27, 39, 70, 75, 103, 106, 109, 110, 116, 120, 126, 138, 154, 169, 175, 208, 216, 226, 230, 254, 255, 262, 263, 266, 279, 296, 299, 302, 304, 305, 311, 350, 365, 387, 390, 410, 450, 525, 541, 557, 564], "ζ = 1/2": [48, 48, 52, 52, 75, 75, 110, 110, 121, 121, 121, 121, 141, 141, 174, 174, 217, 217, 223, 223, 258, 258, 265, 265, 266, 266, 299, 299, 304, 304, 308, 308, 355, 355, 389, 389, 432, 432, 533, 533, 561, 561]}, "(0, 0, ζ)": {"ζ = 0": [0, 0, 0, 81, 93, 93, 99, 107, 109, 115, 123, 129, 146, 151, 162, 173, 202, 204, 214, 236, 246, 254, 264, 267, 286, 288, 294, 301, 303, 305, 312, 337, 349, 375, 391, 393, 415, 458, 520, 524, 545, 565], "ζ = 1/4*": [60, 68, 83, 96, 100, 113, 120, 130, 142, 142, 146, 155, 158, 177, 184, 186, 198, 204, 223, 227, 237, 245, 252, 270, 281, 281, 289, 312, 320, 325, 331, 345, 365, 366, 372, 385, 408, 440, 483, 495, 536, 555], "ζ = 1/2": [69, 94, 103, 112, 116, 126, 126, 131, 139, 161, 167, 170, 178, 180, 185, 206, 206, 223, 227, 240, 242, 242, 251, 270, 272, 282, 296, 312, 322, 324, 327, 334, 354, 376, 388, 403, 410, 416, 445, 451, 530, 553]}}, "density_of_states": {"bin_width_cm-1": 40, "percent_of_modes": [0, 4, 12, 13, 10, 9, 10, 11, 10, 6, 4, 3, 2, 5, 0]}, "mean_frequency_cm-1": 257, "mean_frequency_by_element_cm-1": {"Sr": 147, "Ce": 166, "O": 335}, "debye_temperature_of_the_mean_frequency_K": 493, "widest_gap_cm-1": 0, "zero_point_energy_meV_per_atom": 47.8, "vibrational_free_energy_meV_per_atom": {"50 K": 48, "100 K": 45, "200 K": 33, "298 K": 11, "600 K": -94, "1000 K": -293}, "vibrational_entropy_J_per_K_mol_atoms": {"50 K": 1.7, "100 K": 6.7, "200 K": 17.0, "298 K": 25.0, "600 K": 41.1, "1000 K": 53.5}, "isochoric_heat_capacity_J_per_K_mol_atoms": {"50 K": 4.1, "100 K": 10.8, "200 K": 18.5, "298 K": 21.5, "600 K": 24.0, "1000 K": 24.6}, "isochoric_specific_heat_at_298_K_J_per_g_K": 0.397, "mean_on_site_force_constant_N_per_m": {"Sr": 128, "Ce": 304, "O": 116}, "rms_displacement_along_one_axis_at_298_K_Å": {"Sr": 0.079, "Ce": 0.066, "O": 0.089}, "rms_displacement_along_one_axis_at_0_K_Å": {"Sr": 0.039, "Ce": 0.031, "O": 0.06}, "rms_displacement_by_axis_at_298_K_Å": {"Sr": {"a": 0.074, "b": 0.087, "c": 0.076}, "Ce": {"a": 0.073, "b": 0.068, "c": 0.058}, "O": {"a": 0.087, "b": 0.094, "c": 0.086}}}, "ground_state": {"method": "r²SCAN", "program": "dft", "energy_above_hull_meV_per_atom": 0, "magnetic_order": "none"}, "notes_on_the_results": {"notes": ["The optical frequencies at Γ are without the shift of the longitudinal modes, which takes none above the highest.", "The zone's boundary is listed only where a wave doubles the cell. The softest mode there has 44% of its kinetic energy on Sr, 40% on Ce and 16% on O, and moves the atoms mostly along a.", "The spectrum has no gap wider than 6 cm⁻¹."]}, "run_times": {"this_property": ["r²SCAN single point, 17 runs (14 atoms, 96 k-points): 29 to 88 s each on 4 vCPUs (AMD EPYC), summing to 20 min.", "r²SCAN single point, 46 runs (28 atoms, 48 k-points): 30 to 78 s each on 16 vCPUs, summing to 40 min.", "r²SCAN DFPT permittivity and Born charges with their ground state (14 atoms, 72 k-points, 96-point k-mesh for the field's response in a reduced basis, 384-point k-mesh for the sum of the electric susceptibility): 2.5 min on 16 vCPUs (AMD EPYC).", "phonopy, phonon spectrum and thermal properties from given force constants (14 atoms): 3 s on 4 vCPUs (AMD EPYC).", "phonopy, phonon density of states from given force constants (14 atoms): 2 s on 4 vCPUs (AMD EPYC).", "phonopy, phonon dispersion from given force constants (14 atoms): 2 s on 4 vCPUs (AMD EPYC).", "Together these used 13 vCPU-hours."]}}